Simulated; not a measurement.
{"formula": "Dy3NiGaS7", "space_group": "P6_3", "property": "infrared spectrum", "method": {"name": "r²SCAN, from the harmonic vibrations at Γ and the Born charges, with those charges from Berry phases, and with the electronic permittivity in HSE06", "program": "our DFT code", "known_error": "In our tests of r²SCAN on 200 measured infrared and Raman lines of 41 crystals, half of the frequencies were within 1.6% and nine in ten within 7%, soft ones worst, but no intensity was compared with a measurement; none of those tests used our PAW files with 4f in the core or was on a magnet."}, "notes": ["By symmetry, the optical modes are 12E2, seen in Raman spectra alone; 11A + 11E1, seen in both Raman and infrared spectra; and 12B, seen in neither.", "Only a few kinds of bond are examined in naming a mode's motion, so it may also stretch others.", "The lines are at their harmonic, transverse frequencies. Stability away from Γ wasn't calculated. Intensities are areas, averaged over directions and for a mole of the formula as it's written. A relative one has the largest as 100, and is null where symmetry forbids the line. Brackets give the direction of the field that is absorbed. Only the main shares of the kinetic energy are given.", "The remaining notes are on the crystal's structure and ground state.", "Dy is calculated as trivalent, with its 4f electrons held in the core, so their moment and levels are left out. Its PAW file is pslibrary's, regenerated with an added f projector that was set by agreement with VASP.", "r²SCAN can choose the wrong magnetic order, or give one to a crystal that really has none."], "caution": "Some of these results are doubtful; see the notes after them.", "structure": {"cell": {"a": 9.555, "c": 6.143}, "sites": [["Dy", "6c", 0.1564, 0.3763, 0], ["Ni", "2a", 0, 0, 0.3331], ["Ga", "2b", "1/3", "2/3", 0.4264], ["S", "2b", "1/3", "2/3", 0.7913], ["S", "6c", 0.0875, 0.5666, 0.2691], ["S", "6c", 0.1014, 0.2322, 0.5937]], "relaxed_in": "r²SCAN", "starting_structure": "a calculated one from the Materials Project"}, "values": {"infrared_active_lines": 22, "strongest_line_cm-1": 210, "its_intensity_km_per_mol": 1522, "total_intensity_km_per_mol": 4881, "highest_polar_longitudinal_frequency_cm-1": 406, "lines": [{"frequency_cm-1": 46, "symmetry": "A (∥ c)", "relative_intensity": 0, "raman_active": true, "kinetic_energy": "Dy 89%"}, {"frequency_cm-1": 69, "symmetry": "E2", "relative_intensity": null, "raman_active": true, "kinetic_energy": "Dy 87%"}, {"frequency_cm-1": 70, "symmetry": "B", "relative_intensity": null, "raman_active": false, "kinetic_energy": "Dy 95%"}, {"frequency_cm-1": 78, "symmetry": "E1 (⊥ c)", "relative_intensity": 0, "raman_active": true, "kinetic_energy": "Dy 92%"}, {"frequency_cm-1": 86, "symmetry": "E2", "relative_intensity": null, "raman_active": true, "kinetic_energy": "Dy 83%"}, {"frequency_cm-1": 88, "symmetry": "B", "relative_intensity": null, "raman_active": false, "kinetic_energy": "Dy 70%, Ga 16%"}, {"frequency_cm-1": 94, "symmetry": "E2", "relative_intensity": null, "raman_active": true, "kinetic_energy": "Dy 83%"}, {"frequency_cm-1": 94, "symmetry": "E1 (⊥ c)", "relative_intensity": 4, "raman_active": true, "kinetic_energy": "Dy 78%"}, {"frequency_cm-1": 98, "symmetry": "A (∥ c)", "relative_intensity": 0, "raman_active": true, "kinetic_energy": "Ni 64%, S 23%"}, {"frequency_cm-1": 113, "symmetry": "E1 (⊥ c)", "relative_intensity": 0, "raman_active": true, "kinetic_energy": "Ga 42%, S 31%, Ni 23%"}, {"frequency_cm-1": 117, "symmetry": "E2", "relative_intensity": null, "raman_active": true, "kinetic_energy": "Ga 53%, S 28%, Dy 19%"}, {"frequency_cm-1": 125, "symmetry": "B", "relative_intensity": null, "raman_active": false, "kinetic_energy": "Dy 95%"}, {"frequency_cm-1": 128, "symmetry": "E1 (⊥ c)", "relative_intensity": 22, "raman_active": true, "kinetic_energy": "Dy 46%, S 24%, Ni 22%"}, {"frequency_cm-1": 142, "symmetry": "E2", "relative_intensity": null, "raman_active": true, "kinetic_energy": "Ni 78%, S 20%"}, {"frequency_cm-1": 145, "symmetry": "A (∥ c)", "relative_intensity": 4, "raman_active": true, "kinetic_energy": "Dy 40%, Ga 31%, S 25%"}, {"frequency_cm-1": 155, "symmetry": "B", "relative_intensity": null, "raman_active": false, "kinetic_energy": "Ni 60%, S 22%"}, {"frequency_cm-1": 156, "symmetry": "A (∥ c)", "relative_intensity": 11, "raman_active": true, "kinetic_energy": "Dy 78%"}, {"frequency_cm-1": 174, "symmetry": "B", "relative_intensity": null, "raman_active": false, "kinetic_energy": "S 64%, Ga 17%"}, {"frequency_cm-1": 183, "symmetry": "A (∥ c)", "relative_intensity": 4, "raman_active": true, "kinetic_energy": "S 88%"}, {"frequency_cm-1": 186, "symmetry": "B", "relative_intensity": null, "raman_active": false, "kinetic_energy": "S 53%, Dy 20%, Ga 19%"}, {"frequency_cm-1": 197, "symmetry": "E2", "relative_intensity": null, "raman_active": true, "kinetic_energy": "S 83%"}, {"frequency_cm-1": 202, "symmetry": "A (∥ c)", "relative_intensity": 47, "raman_active": true, "kinetic_energy": "S 69%, Ni 17%"}, {"frequency_cm-1": 204, "symmetry": "E1 (⊥ c)", "relative_intensity": 0, "raman_active": true, "kinetic_energy": "S 86%"}, {"frequency_cm-1": 206, "symmetry": "E2", "relative_intensity": null, "raman_active": true, "kinetic_energy": "S 85%"}, {"frequency_cm-1": 210, "symmetry": "E1 (⊥ c)", "relative_intensity": 100, "raman_active": true, "kinetic_energy": "S 78%"}, {"frequency_cm-1": 233, "symmetry": "E2", "relative_intensity": null, "raman_active": true, "kinetic_energy": "S 95%"}, {"frequency_cm-1": 233, "symmetry": "E1 (⊥ c)", "relative_intensity": 21, "raman_active": true, "kinetic_energy": "S 85%"}, {"frequency_cm-1": 236, "symmetry": "A (∥ c)", "relative_intensity": 20, "raman_active": true, "kinetic_energy": "S 82%"}, {"frequency_cm-1": 238, "symmetry": "A (∥ c)", "relative_intensity": 2, "raman_active": true, "kinetic_energy": "S 86%"}, {"frequency_cm-1": 248, "symmetry": "B", "relative_intensity": null, "raman_active": false, "kinetic_energy": "S 88%"}, {"frequency_cm-1": 248, "symmetry": "E1 (⊥ c)", "relative_intensity": 4, "raman_active": true, "kinetic_energy": "S 94%"}, {"frequency_cm-1": 249, "symmetry": "E2", "relative_intensity": null, "raman_active": true, "kinetic_energy": "S 92%"}, {"frequency_cm-1": 257, "symmetry": "B", "relative_intensity": null, "raman_active": false, "kinetic_energy": "S 91%"}, {"frequency_cm-1": 261, "symmetry": "E2", "relative_intensity": null, "raman_active": true, "kinetic_energy": "S 95%"}, {"frequency_cm-1": 266, "symmetry": "B", "relative_intensity": null, "raman_active": false, "kinetic_energy": "S 91%"}, {"frequency_cm-1": 267, "symmetry": "E1 (⊥ c)", "relative_intensity": 38, "raman_active": true, "kinetic_energy": "S 89%"}, {"frequency_cm-1": 291, "symmetry": "A (∥ c)", "relative_intensity": 8, "raman_active": true, "kinetic_energy": "S 98%"}, {"frequency_cm-1": 293, "symmetry": "E2", "relative_intensity": null, "raman_active": true, "kinetic_energy": "S 98%"}, {"frequency_cm-1": 297, "symmetry": "E1 (⊥ c)", "relative_intensity": 1, "raman_active": true, "kinetic_energy": "S 95%"}, {"frequency_cm-1": 301, "symmetry": "B", "relative_intensity": null, "raman_active": false, "kinetic_energy": "S 97%"}, {"frequency_cm-1": 358, "symmetry": "A (∥ c)", "relative_intensity": 2, "raman_active": true, "kinetic_energy": "S 99%", "motion": "stretches Ga–S"}, {"frequency_cm-1": 359, "symmetry": "E1 (⊥ c)", "relative_intensity": 17, "raman_active": true, "kinetic_energy": "S 78%, Ga 21%", "motion": "stretches Ga–S"}, {"frequency_cm-1": 361, "symmetry": "B", "relative_intensity": null, "raman_active": false, "kinetic_energy": "S 98%", "motion": "stretches Ga–S"}, {"frequency_cm-1": 367, "symmetry": "E2", "relative_intensity": null, "raman_active": true, "kinetic_energy": "S 75%, Ga 24%", "motion": "stretches Ga–S"}, {"frequency_cm-1": 392, "symmetry": "B", "relative_intensity": null, "raman_active": false, "kinetic_energy": "S 77%, Ga 23%", "motion": "stretches Ga–S"}, {"frequency_cm-1": 392, "symmetry": "A (∥ c)", "relative_intensity": 14, "raman_active": true, "kinetic_energy": "S 78%, Ga 22%", "motion": "stretches Ga–S"}]}, "ground_state": {"method": "r²SCAN", "program": "our DFT code", "energy_above_hull_meV_per_atom": 1, "magnetic_order_without_4f_moments": "antiferromagnetic"}, "notes_on_the_results": {"notes": ["The field's k-mesh was a little too coarse. So HSE06's response is corrected by half of the change that PBEsol+U shows from that mesh to a converged one, since HSE06's electronic permittivity changed by about that share in our tests. Uncorrected, the mean electronic permittivity is 6.47. In our tests HSE06's electronic permittivity was 5% below the measured one in MnO, and 7 to 25% below PBEsol+U's in four oxides.", "The Born charges, as means over directions and each element's atoms, are 4.06 for Dy, 1.40 for Ni, 2.64 for Ga and −2.32 for S. A line's dipole needn't follow from the mean Born charges, since their principal values run from 3.33 to 5.09 for Dy, from 0.93 to 2.34 for Ni and from −2.84 to −1.68 for S.", "The remaining notes are on the crystal's structure and ground state.", "Without a U, the gap in r²SCAN of a compound with moments on an open d shell can be several times too narrow."]}, "run_times": {"this_property": ["Our DFT code, r²SCAN finite-difference Γ-point phonons with their ground state (24 atoms, 45 k-points, spin-polarised): 23 min on 16 vCPUs (AMD EPYC).", "Our DFT code, r²SCAN single point with Berry-phase polarisation, 25 runs (24 atoms, 45 k-points, spin-polarised): 27 to 71 s each on 16 vCPUs, summing to 20 min.", "Our DFT code, HSE06 single point (24 atoms, 12 k-points, spin-polarised): 4.1 min on 16 vCPUs (Intel Xeon).", "Our DFT code, HSE06 DFPT permittivity and Born charges with their ground state (24 atoms, 12 k-points, spin-polarised): 25 min on 32 vCPUs (Intel Xeon).", "Our DFT code, PBEsol+U single point (24 atoms, 36 k-points, spin-polarised): 98 s on 4 vCPUs (AMD EPYC).", "Our DFT code, PBEsol+U single point (24 atoms, 96 k-points, spin-polarised): 47 s on 16 vCPUs (Intel Xeon).", "Our DFT code, PBEsol+U single point with band energies, 3 runs (24 atoms, 96 k-points, spin-polarised): from 67 s (bands at 9 k-points) to 2.0 min (bands at 59 k-points) on 16 vCPUs (Intel Xeon), summing to 4.9 min.", "Our DFT code, PBEsol+U DFPT permittivity and Born charges with their ground state (24 atoms, 12 k-points, spin-polarised): 3.1 min on 16 vCPUs (Intel Xeon).", "Our DFT code, PBEsol+U DFPT permittivity and Born charges with their ground state (24 atoms, 45 k-points, 288-point k-mesh for the field's response in a reduced basis, spin-polarised): 4.0 min on 32 vCPUs (AMD EPYC).", "Together these used 31 vCPU-hours."]}}